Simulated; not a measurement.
{"formula": "CoRhTeO6", "space_group": "P-31c", "property": "magnetic moments under pressure", "method": {"name": "r²SCAN+U (U = 2.3 eV on Co), from cells of slightly less and more volume with the shape and atoms relaxed, at 0 K", "program": "dft", "known_error": "In our tests of r²SCAN on three strongly magnetic metals, the net moment's fall with pressure was within 12% of the measured one in two of them, but three times too small in YFe₂, and in 29 crystals whose d ln m/d ln V was 1 or more, another meta-GGA found no magnetic order in half, and typically differed by a factor of two in the rest."}, "notes": ["The values leave out spin–orbit coupling.", "The remaining notes are on the crystal's structure and ground state.", "The magnetic orders were compared without spin–orbit coupling, which is strong on Rh, and can change which is lowest.", "r²SCAN+U can choose the wrong magnetic order, or give one to a crystal that really has none."], "caution": "The crystal's structure or ground state is in some doubt; see the notes after the results.", "structure": {"cell": {"a": 5.115, "c": 8.774}, "sites": [["Co", "2b", 0, 0, 0], ["Rh", "2c", "1/3", "2/3", 0.25], ["Te", "2d", "2/3", "1/3", 0.25], ["O", "12i", 0.0064, 0.3516, 0.6313]], "relaxed_in": "r²SCAN+U (U = 2.3 eV on Co)", "starting_structure": "a calculated one from the Alexandria database"}, "values": {"log_moment_slope_with_log_volume": 0.0, "hydrostatic_bulk_modulus_GPa": 137}, "ground_state": {"method": "r²SCAN+U", "program": "dft", "energy_above_hull_meV_per_atom": 64, "magnetic_order": "ferromagnetic", "kind_of_order_is_decided_in_this_method": false}, "notes_on_the_results": {"notes": ["With 2% less and more volume (steps of 0.02 in ln V), and the shape and atoms relaxed, in the same magnetic order, the pressure changes by +2.88 and −2.59 GPa, which is a bulk modulus of 137 GPa. Each 1% of volume changes a by 0.17% and c by 0.66%.", "The integral of the spin density's size, which is 0.45 μB per atom, changes by −0.01% when squeezed and by +0.01% when stretched, so d ln m/d ln V is 0.00. The net moment doesn't change.", "The remaining notes are on the crystal's structure and ground state.", "The magnetic order is undecided, since the lowest states are too close to rank with confidence.", "The crystal comes out as a metal with its U, which suits insulators: a U favours moments, and an order of charges or orbitals that would open a gap can be missed."]}, "run_times": {"this_property": ["r²SCAN+U relaxation in a fixed cell, 7 runs (18 atoms, 432 k-points, spin-polarised): from 51 s (2 steps) to 2.4 min (5 steps) on 16 vCPUs (AMD EPYC), summing to 11 min."]}}